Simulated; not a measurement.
{"formula": "Ba2CrZrO6", "space_group": "I4/mmm", "property": "magnetic ordering temperature, exchange couplings and magnons", "method": {"name": "r²SCAN+U (U = 1 eV on Cr) fit to collinear orders' energies, with a classical Monte Carlo", "program": "The DFT code and UppASD 6.0.2", "known_error": "On oxides and fluorides with a U it was mostly too low, and came within a quarter of the measured ordering temperature for 7 of 9 in our first test but only 1 of 11 in a second, where it gave 0.1 to 2 times the measured one, and it was far too high for a ferromagnetic iodide."}, "notes": ["These values belong to the calculated collinear order, which may well not be the real one, and another order would have others.", "The couplings are from the energies of collinear orders, with the relaxed crystal held. 13 runs were made, in cells of up to 40 atoms. The k-meshes have 32 to 64 points.", "The magnons are from linear spin-wave theory without anisotropy.", "The Curie–Weiss temperature is much rougher than an ordering temperature, and can have the wrong sign where couplings compete.", "A coupling's neighbours are the number of such pairs that an atom of its first site has, on average.", "With the same couplings, quantum spins S would have mean-field and Curie–Weiss temperatures (S + 1)/S times as large as these classical ones.", "With a U the couplings and magnons may still be too strong. Classical spins order too low, which can hide that in the temperature.", "The remaining notes are on the crystal's structure and ground state.", "r²SCAN+U can choose the wrong magnetic order, or give one to a crystal that really has none.", "With a U, an order of the d orbitals can distort a crystal far more than it really does."], "caution": "The crystal's structure or ground state is in some doubt; see the notes after the results.", "structure": {"cell": {"a": 5.701, "c": 8.201}, "sites": [["Ba", "4d", 0, 0.5, 0.25], ["Cr", "2a", 0, 0, 0], ["Zr", "2b", 0, 0, 0.5], ["O", "4e", 0, 0, 0.2454], ["O", "8h", 0.2379, 0.2379, 0]], "relaxed_in": "r²SCAN+U (U = 1 eV on Cr)", "starting_structure": "a calculated one from the Alexandria database"}, "values": {"neel_temperature_K": 40, "mean_field_temperature_K": 54, "curie_weiss_temperature_K": -57, "model_keeps_the_order": true, "magnon_bandwidth_meV": 16, "fastest_magnon_speed_km_per_s": 8.4, "slowest_magnon_speed_km_per_s": 5.9, "mean_spins_with_what_they_induce_μB": {"Cr": 2.0}, "chief_couplings": [{"pair": "Cr–Cr", "distance_Å": 5.7, "neighbours": 4, "spins": "parallel", "J_meV": 0.16}, {"pair": "Cr–Cr", "distance_Å": 5.75, "neighbours": 8, "spins": "opposed", "J_meV": -1.79}, {"pair": "Cr–Cr", "distance_Å": 8.06, "neighbours": 4, "spins": "parallel", "J_meV": -0.18}, {"pair": "Cr–Cr", "distance_Å": 8.2, "neighbours": 2, "spins": "parallel", "J_meV": -0.2}]}, "ground_state": {"method": "r²SCAN+U", "program": "dft", "energy_above_hull_meV_per_atom": 46, "magnetic_order": "antiferromagnetic"}, "notes_on_the_results": {"notes": ["They are fitted to E = −Σ J e·e over pairs of unit vectors, so a positive J favours parallel spins. There are 4 couplings, out to 8.2 Å, which take in those of longer bonds. The fit misses the energies by 0.05 meV per spin, where those energies span 14 meV per spin.", "All of one atom's couplings add up to: Cr +13.9 meV. In such a sum each counts as positive where it favours this order. In the model, parallel spins lie 14 meV per spin above this order, with the structure held.", "In the model this order is stable against every small turn, so no spiral, canting or other order lies lower.", "The remaining notes are on the crystal's structure and ground state.", "The crystal's structure is within 0.1 Å of space group Fm-3m.", "The crystal's relaxation began in space group Fm-3m with 10 atoms in the primitive cell, and didn't keep that symmetry.", "The pattern of the opposed spins is in doubt, since the order that was lowest in rougher runs seems to lack a change of structure by which the ground state gained.", "Against the structure on which the magnetic orders were first compared, the lowest one's relaxation strains the crystal by up to 1.2% and shifts atoms by up to 0.04 Å.", "In our tests on oxides of tetravalent or pentavalent Cr, so narrow a gap in r²SCAN with a U was typically a quarter of HSE06's. So it may be several times too narrow, though the only one that we could set against measurement was too wide."]}, "run_times": {"this_property": ["r²SCAN+U single point, 2 runs (20 atoms, 64 k-points, spin-polarised): 32 s each on 4 vCPUs (Intel Xeon).", "r²SCAN+U single point, 11 runs (40 atoms, spin-polarised): from 12 s to 50 s (both of those: 32 k-points) on 16 vCPUs, summing to 4.2 min.", "UppASD, classical Heisenberg Monte Carlo temperature scan with the model's ground state and spin waves (2 spins and 18 couplings per cell, supercells of some thousands of spins): 19 s on 16 vCPUs (AMD EPYC).", "Together these used 76 vCPU-minutes."]}}